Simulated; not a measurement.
{"formula": "Fe2(HPO3)3", "space_group": "P6_3/m", "property": "vacancy", "of": {"defect": "P vacancy", "charge": 0}, "method": {"name": "r²SCAN+U (U = 2.5 eV on Fe) supercell, relaxed in a fixed cell", "program": "dft", "known_error": ""}, "notes": ["Only the neutral defect was calculated, though in a crystal with a gap a charged one may cost less.", "The remaining notes are on the crystal's structure and ground state.", "In our tests on oxides, the gap in r²SCAN with a U missed measured ones by 0.5 eV on average, and was about as often too wide as too narrow.", "r²SCAN+U can choose the wrong magnetic order, or give one to a crystal that really has none."], "values": {"formation_energy_with_its_atom_put_in_its_element_eV": null, "element_as": null, "change_of_net_moment_muB": null}, "structure": {"cell": {"a": 8.055, "c": 7.4}, "sites": [["Fe", "4f", "1/3", "2/3", 0.0483], ["H", "6h", 0.0244, 0.1824, 0.25], ["P", "6h", 0.3554, 0.0465, 0.25], ["O", "6h", 0.1282, 0.5139, 0.25], ["O", "12i", 0.1632, 0.7308, 0.5779]], "relaxed_in": "r²SCAN+U (U = 2.5 eV on Fe)", "starting_structure": "a measured one from the Crystallography Open Database"}, "ground_state": {"method": "r²SCAN+U", "program": "dft", "energy_above_hull_meV_per_atom": 65, "magnetic_order": "antiferromagnetic"}, "notes_on_the_results": {"notes": ["Its energy isn't settled. Of the 55 atoms over 5.2 Å away, it moves 1 by more than the 0.5 Å that is allowed. The largest such move is H's 1.92 Å, so the supercell may be too small for it, or the crystal unstable. With the atom put back, the supercell doesn't return to the crystal's state, but stays 2.23 eV above it. In a supercell of 102 atoms that repeats every 10.9 Å, the calculation gave 5.32 eV for the vacancy, against black P (space group Cmce; measured enthalpies usually start from red P or else from white P, which lies higher). Relaxed again without the vacancy, the supercell stays 2.23 eV above the undistorted crystal, so the vacancy is set against the undistorted one, with only 0.05 eV taken off for that. The cell's net moment changed by 1.00 μB. A lone vacancy's energy in this crystal may be very different, so nothing here counts as a value. A learned potential (PET-OMat) gave DFT its first guess. Nine further starting structures for DFT had a new bond or two between the vacancy's anions, or one anion moved into the empty site. Those gave no clearly lower form."]}, "run_times": {"this_property": ["The learned potential PET-OMat, relaxations of a supercell with a vacancy (101 atoms, 1 defect position): 4.6 min on 16 vCPUs (AMD EPYC).", "r²SCAN+U relaxation in a fixed cell, 12 runs (9 k-points, spin-polarised): from 93 s (101 atoms, 8 steps) to 8.7 min (101 atoms, 14 steps) on 16 vCPUs, summing to 53 min.", "r²SCAN+U single point, 5 runs (spin-polarised): from 8 s (34 atoms, 3×3×3 k-mesh) to 6.6 min (101 atoms, 3×3×3 k-mesh) on 16 vCPUs, summing to 13 min.", "Together these used 19 vCPU-hours.", "Its runs, timed or not, include those on the perfect crystal, but not any shared ones behind its element's energy."]}}